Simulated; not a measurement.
{"formula": "InSbS3", "space_group": "Pnma", "property": "point defect", "of": {"defect": "Sn on Sb's site"}, "method": {"name": "DD-RSH-CAM supercell at one k-point, with the atoms relaxed from where r²SCAN+rVV10 left them after a search in PBEsol, and corrected for its size, with r²SCAN+rVV10's changes of energy in a larger supercell of 120 atoms", "program": "VASP 6.6.1, with our DFT code for the band gap and the permittivities, and pydefect 0.10.1 for the correction", "known_error": "Seventeen donors' levels were 0.19 eV from measured ones on average, but the six deeper than 0.1 eV were 0.4 off and the worst 1.7; those tests had no larger supercell and no relaxation in the hybrid."}, "notes": ["Charges from +1 to −1 were calculated, in a supercell of 60 atoms whose images lie 10.1 Å apart. There, at one mean-value k-point, away from Γ, VASP relaxed twelve defect structures with PBEsol, and then, with r²SCAN+rVV10, the best at each charge that the defect held. A relaxation stops, often at its first step in the second functional, once it is predicted to gain under 4 meV more in the first or 8 meV in the second, and that gain is counted. One that runs out of steps may have up to 50 meV left. The size correction (after Kumagai and Oba) uses a static permittivity of 16 to 37 by axis.", "Only the nearest neighbours are listed, so longer bonds may be left out.", "The remaining notes are on the crystal's structure and ground state.", "The gap in r²SCAN+rVV10 is typically 20 to 30% too narrow, by our tests."], "caution": "Some of these results are doubtful; see the notes after them.", "values": {"host_band_gap_eV": 2.24, "stable_charges": [1, -1], "further_charges_may_be_stable": true, "transition_levels": [{"charges": "+1/-1", "above_valence_band_eV": 0.92, "below_conduction_band_eV": 1.32}]}, "structure": {"cell": {"a": 9.325, "b": 3.824, "c": 13.277}, "sites": [["In", "4c", 0.1526, 0.25, 0.0438], ["Sb", "4c", 0.0268, 0.25, 0.6505], ["S", "4c", 0.001, 0.25, 0.8833], ["S", "4c", 0.1587, 0.25, 0.484], ["S", "4c", 0.3094, 0.25, 0.2082]], "relaxed_in": "r²SCAN+rVV10", "starting_structure": "a calculated one from the Materials Project"}, "ground_state": {"method": "r²SCAN+rVV10", "program": "our DFT code", "energy_above_hull_meV_per_atom": 0, "magnetic_order": "none"}, "notes_on_the_results": {"notes": ["VASP then relaxed the perfect cell and four of the defect's structures in DD-RSH-CAM, on the same lattice but without dispersion forces. The perfect cell's atoms moved by up to 0.06 Å, which gained 0.40 eV, and the defect's structures were given the same moves beforehand. The valence-band top is the perfect cell's highest level, moved by r²SCAN's step from its k-point to the true top. The gap of 2.24 eV is DD-RSH-CAM's by our DFT code on r²SCAN's structure, less the 0.04 eV by which relaxing narrowed it at the cell's k-point. These values leave out spin–orbit coupling, which narrows the ground state's gap by 0.03 eV. DD-RSH-CAM's share of exact exchange falls from 100% at short range to 12% at long range, which is the inverse of the crystal's electronic permittivity, and is half way between at 0.4 Å.", "With r²SCAN+rVV10, VASP also relaxed the states that are stable or nearly so in a larger supercell, of 120 atoms whose images lie 14.8 Å apart, and corrected them likewise. That changed their energies by +0.04 eV at +1, −0.02 eV at 0 and −0.03 eV at −1. DD-RSH-CAM wasn't run in that cell, and its energies at those charges are given the same changes.", "As the Fermi level rises through the gap, the defect's charge goes from +1 to −1. (+1/−1) lies 0.92 eV above the valence-band top and 1.32 eV below the conduction-band bottom. It takes more than one electron at once, but there the charge 0 lies 0.06 eV higher, so near that a negative U isn't shown.", "Counting from the valence-band top, the study from r²SCAN+rVV10's energies, in HSE06's gap of 2.1 eV, has (+1/−1) at 0.82 eV. That puts (+1/−1) 1.31 eV below HSE06's conduction-band bottom.", "At a charge of −1, it has 6 S at 2.66 to 3.14 Å, where Sb had 6 S at 2.46 to 3.15 Å. At a charge of +1, it has 5 S at 2.38 to 2.57 Å, where Sb had 3 S at 2.46 to 2.53 Å, and lies 0.8 Å off the site.", "The defect's own relaxation in DD-RSH-CAM gained 0.06 eV at +1, 0.02 eV at 0 and 0.03 eV at −1.", "The following capture's numbers are only for information, and aren't settled, since one of its two states isn't counted as stable. At a charge of 0 the defect can capture an electron from the conduction-band bottom, which frees 1.38 eV. The atoms then move, by 4.2 amu^½ Å in mass-weighted distance, and give 0.52 eV to phonons, so the emission peaks at 0.86 eV. Of that relaxation, 0.13 eV is the correction for the cell's size, mostly for the ions' polarisation beyond it. The motion and its forces are only those within the cell. By the forces that set off that motion, the phonons' mean energy is 27 meV, and so the Huang–Rhys factor is 19. That makes the band 0.28 eV wide at half its height in the cold, and 0.40 eV at 300 K. The two states' parabolas cross 0.35 eV up, which is the classical barrier to capture without light. Any error in DD-RSH-CAM's gap passes into these energies. This capture is at the level (0/−1), 0.86 eV above the valence-band top and 1.38 eV below the conduction-band bottom. That isn't among the levels above, since the state at a charge of 0 misses being stable by 0.06 eV where it comes nearest. In that state, with one unpaired electron and 39% of the atoms' spin on one Sn, it has 5 S at 2.51 to 2.94 Å, where Sb had 3 S at 2.46 to 2.53 Å.", "The remaining notes are on the crystal's structure and ground state.", "Learned potentials relaxed some other structures of this formula and put them higher, and DFT didn't calculate them, so one may still be lower."]}, "run_times": {"this_property": ["Our DFT code, r²SCAN DFPT permittivity and Born charges with their ground state (20 atoms, 36 k-points, further k-points of its own for the field's response): 55 s on 16 vCPUs (AMD EPYC).", "Our DFT code, RPA@r²SCAN dielectric matrix at one q-point with its ground state (20 atoms, 2 k-points, 1,975 empty bands, 150 eV screening cutoff): 87 s on 16 vCPUs (AMD EPYC).", "Our DFT code, DD-RSH-CAM single point (20 atoms, 24 k-points): 2.7 min on 16 vCPUs (AMD EPYC).", "Our DFT code, DD-RSH-CAM's screened stand-in single point with band energies (20 atoms, 24 k-points, bands at 7 k-points): 4.9 min on 16 vCPUs (AMD EPYC).", "Our DFT code, r²SCAN single point, 2 runs (20 atoms): 11 s (20 k-points) and 27 s (84 k-points) on 4 vCPUs (AMD EPYC).", "Our DFT code, r²SCAN single point with band energies, 2 runs (20 atoms, 20 k-points): 8 s (bands at 24 k-points) and 14 s (bands at 67 k-points) on 16 vCPUs (AMD EPYC).", "Our DFT code, r²SCAN single point with band energies (20 atoms, 48 k-points, bands at 4 k-points): 20 s on 4 vCPUs (AMD EPYC).", "Our DFT code, HSE06 single point with band energies (20 atoms, 24 k-points, bands at 7 k-points): 4.7 min on 16 vCPUs (AMD EPYC).", "Our DFT code, r²SCAN DFPT Γ-point phonons, permittivity and Born charges with their ground state (20 atoms, 36 k-points, further k-points of its own for the field's response): 95 s on 16 vCPUs (AMD EPYC).", "pydefect, finite-size charge corrections, 27 runs: 2 to 4 s each on 4 vCPUs, summing to 80 s.", "Its runs, timed or not, include those on the perfect crystal, and the semilocal search for the defect's structures."]}}